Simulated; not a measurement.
{"formula": "WMo6Cr", "space_group": "P4/mmm", "property": "plasma frequency and Fermi velocity", "method": {"name": "r²SCAN", "program": "The DFT code and BoltzTraP2 26.3.1", "known_error": "In our tests on 28 metals, its plasma frequencies missed the measured ones by 13% in the median and were mostly too high, most of all in the magnets Fe and FeSn, at 1.7 and 2.6 times the measured."}, "notes": ["BoltzTraP2 interpolated the bands from 6930 irreducible k-points. The sums over the Fermi surface are at 300 K, without spin–orbit coupling. The plasma frequency is Drude's, unscreened. All electrons are taken to have one mean free path λ, which isn't calculated. Correlations that make electrons heavier are left out.", "These are the figures of the magnetic order that is given, and can change much with that order.", "The remaining notes are on the crystal's structure and ground state.", "r²SCAN puts the magnetic metals Cr, Fe and Co too low in energy beside many of their compounds, so one that has been made can seem unstable, most of all where that element is among its competing phases.", "r²SCAN can give a metal moments that are too large, or that the real one lacks, and can choose the wrong order."], "values": {"plasma_frequency_eV": 5.27, "rms_fermi_velocity_1e5_m_per_s": 5.83, "resistivity_times_mean_free_path_1e-16_ohm_m2": 11.2, "lowest_plasma_frequency_eV": 5.25, "highest_plasma_frequency_eV": 5.29, "resistivity_times_mean_free_path_along_best_axis_1e-16_ohm_m2": 10.8, "resistivity_times_mean_free_path_along_worst_axis_1e-16_ohm_m2": 11.3, "spin_polarisation_of_current_percent": -23}, "structure": {"cell": {"a": 4.421, "c": 6.245}, "sites": [["W", "1a", 0, 0, 0], ["Mo", "1b", 0, 0, 0.5], ["Mo", "1c", 0.5, 0.5, 0], ["Mo", "4i", 0, 0.5, 0.2528], ["Cr", "1d", 0.5, 0.5, 0.5]], "relaxed_in": "r²SCAN", "starting_structure": "a calculated one from the Open Quantum Materials Database"}, "ground_state": {"method": "r²SCAN", "program": "dft", "energy_above_hull_meV_per_atom": 70, "magnetic_order": "ferromagnetic"}, "notes_on_the_results": {"notes": ["The plasma frequency is 5.25 eV in the ab plane and 5.29 along c, with a root mean square of 5.27.", "The resistivity times λ is 11.3 × 10⁻¹⁶ Ω m² in the ab plane and 10.8 along c, with a harmonic mean of 11.2.", "The mean plasma frequency is 3.28 eV for the majority spin and 4.12 eV for the minority spin, which add in squares. In these sums the two spins have 0.19 and 0.29 states per eV and atom, with root-mean-square velocities of 5.78 and 5.85 × 10⁵ m/s. With one relaxation time, the current's spin polarisation is 23%, in favour of the minority spin."]}, "run_times": {"this_property": ["r²SCAN single point with band energies, 25 runs (8 atoms, 720 k-points, spin-polarised): from 13 s (bands at 72 k-points) to 28 s (bands at 630 k-points) on 16 vCPUs, summing to 9.0 min.", "BoltzTraP2, band interpolation and Boltzmann transport, 5 runs (8 atoms, 18 bands): from 9 s (72 irreducible k-points) to 76 s (2,640 irreducible k-points) on 4 vCPUs (AMD EPYC), summing to 2.5 min.", "BoltzTraP2, band interpolation and Boltzmann transport (8 atoms, 18 bands, 6,930 irreducible k-points): 7.7 min on 32 vCPUs (AMD EPYC).", "Together these used 6.7 vCPU-hours."]}}